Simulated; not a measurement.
{"formula": "InN", "space_group": "F-43m", "property": "point defect", "of": {"defect": "Si on N's site"}, "method": {"name": "r²SCAN supercell at one k-point, searched from several starting structures in PBEsol, relaxed in VASP, given its energies by single points in our DFT code, corrected for its size, and set against HSE06's band edges", "program": "VASP 6.6.1 for the supercells' structures, with our DFT code for their energies, our DFT code for the band edges and the permittivity, and pydefect 0.10.1 for the correction", "known_error": "Twenty-four acceptors' levels were 0.26 eV from measured ones on average, and mostly too deep; formation energies were 0.5 eV off for Schottky and Frenkel pairs, nearly all in halides, and a like calculation of neutral oxygen vacancies was 0.8 eV off; those tests had no host whose gap r²SCAN closes. All those tests but the oxygen vacancies' had VASP's energies for the supercells, and not our DFT code's. The cells weren't relaxed again in our DFT code, which would usually change the energies only slightly."}, "notes": ["Charges from +3 to −1 were calculated, in a supercell of 54 atoms whose images lie 10.6 Å apart. There, at one mean-value k-point, away from Γ, VASP relaxed 18 defect structures with PBEsol, and then, with r²SCAN, the best at each charge that the defect held. A relaxation stops, often at its first step in the second functional, once it is predicted to gain under 4 meV more in the first or 8 meV in the second, and that gain is counted. One that runs out of steps may have up to 50 meV left. The size correction (after Kumagai and Oba) uses a static permittivity of 12.7, from our DFT code's perturbation theory with r²SCAN. That functional gives this crystal next to no gap, so the permittivity is a rough one, from a coarse k-mesh that avoids the points of high symmetry, and with the response to a field in HSE06."], "caution": "Some of these results are doubtful; see the notes after them.", "values": {"host_band_gap_eV": 0.47, "stable_charges": [3, 2, 1, 0], "further_charges_may_be_stable": true, "transition_levels": [{"charges": "+3/+2", "above_valence_band_eV": 0.42, "below_conduction_band_eV": 0.05, "kind": "shallow donor"}, {"charges": "+2/+1", "above_valence_band_eV": 0.45, "below_conduction_band_eV": 0.02, "kind": "shallow donor"}, {"charges": "+1/0", "above_valence_band_eV": 0.46, "below_conduction_band_eV": 0.01, "kind": "shallow donor"}], "formation_energy_with_fermi_level_at_valence_band_top_eV": {"+3": 2.35, "+2": 2.77, "+1": 3.22, "0": 3.68}, "formation_energy_with_fermi_level_in_mid_gap_eV": null, "growth_for_these_energies": {"chemical_potentials_from_elements_at_0_K_eV": {"Si": -2.76, "N": -0.17}, "in_equilibrium_with": ["elemental In", "solid Si₃N₄ from the Materials Project"]}}, "structure": {"cell": {"a": 4.999}, "sites": [["In", "4a", 0, 0, 0], ["N", "4c", 0.25, 0.25, 0.25]], "relaxed_in": "r²SCAN", "starting_structure": "a calculated one from the Open Quantum Materials Database"}, "ground_state": {"method": "r²SCAN", "program": "our DFT code", "energy_above_hull_meV_per_atom": 13, "magnetic_order": "none"}, "notes_on_the_results": {"notes": ["Aligned by the mean electrostatic potential, HSE06's valence-band top lies 0.46 eV below r²SCAN's, and its conduction-band bottom level with r²SCAN's, whose gap is 0.00 eV with the supercell's settings. Since its bands meet or nearly do, r²SCAN's edges needn't be the same states as HSE06's, so whatever rests on them is rough. Unless it is said below, a deep level stays put while those edges move, so its depth changes by that edge's shift.", "The formation energies and levels are from single points in our DFT code with r²SCAN, at the same k-point, on the structures that VASP relaxed: the perfect cell's and the defect's at charges of +3, +2, 0 and −1. The elements' energies are our DFT code's too, as the chemical potentials are. The structures, the spins, the orbitals that decide which states count and the band masses are VASP's. So are r²SCAN's own gap and band edges above. Any other structure's energy is VASP's, plus the two codes' difference at the nearest of those charges.", "The level (+3/+2) is shallow: no deeper state of its electron was found by a search that began in PBEsol, and a hydrogen-like model with a calculated band mass of 0.065 free-electron masses binds it by roughly 0.05 eV. The level (+2/+1) is shallow: no deeper state of its electron was found by a search that began in PBEsol, and a hydrogen-like model with a calculated band mass of 0.065 free-electron masses binds it by roughly 0.022 eV. The level (+1/0) is shallow: no deeper state of its electron was found by a search that began in PBEsol, and a hydrogen-like model with a calculated band mass of 0.065 free-electron masses binds it by under 0.01 eV.", "At a charge of +3, it has 3 N at 1.77 Å, where N had 4 In at 2.16 Å (of which 4 In are now 2.67 to 4.52 Å away), and lies 2.3 Å off the site.", "By these energies the crystal can't form from N₂ at 1000 K and 1 bar (−1.03 eV for N), so the growth that needs the least of that gas is taken, whether or not it is the best.", "Where this defect's charge is +3, an atom has left its site, or a carrier lies some way off, so the defect has no clear centre. The size correction's point charge is then put at whichever of several places, among the defect's parts, makes the correction largest. One point charge describes so extended a defect only roughly, so that energy and its levels are less sure.", "These further numbers aren't settled. A state at a charge of +1 isn't counted, since some of the charge is in a band. If it is counted, then by r²SCAN's own states, at +3, +2, +1, 0 and −1, (+2/+1) lies 0.76 eV inside the conduction band. A carrier in a wide orbital is counted from its band edge there, and moves with it from r²SCAN to HSE06. The energy of so spread an electron depends on the cell. At its one k-point, the perfect crystal's lowest empty level lies 1.51 eV above the conduction-band bottom.", "These numbers aren't settled, and are only for information. In mid-gap the formation energy came out at 3.06 eV.", "With the Fermi level at the valence-band top, the formation energy is 7.68 eV at a charge of −1. By these runs that charge is never stable, and in a larger cell the defect may not keep it.", "The size correction reaches 1.9 eV, so the energy at a charge of +3 is less sure. No charge more positive than +3 was calculated, though it may reach one, so a level may be missing, and the formation energy too high. At a charge of +3 it has moved so far that it is really an interstitial beside a vacancy. With so narrow a gap in r²SCAN the bands are far from parabolic, so the band mass is rough, and so is a shallow level's depth. Only the nearest neighbours are listed, so longer bonds may be left out.", "The remaining notes are on the crystal's structure and ground state.", "The crystal lies 13 meV per atom above another structure of this formula, a measured one (COD 1010169) in space group P6_3mc.", "The ground state's bands, in r²SCAN, touch or overlap only slightly, and that functional can close a real gap."]}, "run_times": {"this_property": ["Our DFT code, r²SCAN single point, 7 runs: from 3 s (2 atoms, 7×7×7 k-mesh) to 42 s (54 atoms, 1 k-point, spin-polarised, charged cell) on 4 vCPUs, summing to 2.2 min.", "Our DFT code, HSE06 single point (2 atoms, 8×8×8 k-mesh): 4 s on 16 vCPUs (AMD EPYC).", "Our DFT code, HSE06 single point with band energies (2 atoms, 8×8×8 k-mesh, bands at 2 k-points): 9 s on 16 vCPUs (AMD EPYC).", "Our DFT code, r²SCAN single point with band energies (2 atoms, 8×8×8 k-mesh, bands at 4 k-points): 4 s on 4 vCPUs (AMD EPYC).", "Our DFT code, r²SCAN DFPT permittivity and Born charges with their ground state, stopped by an error (2 atoms, 6×6×6 k-mesh): 2 s on 16 vCPUs (AMD EPYC).", "Our DFT code, HSE06 DFPT permittivity and Born charges with their ground state (2 atoms, 6×6×6 k-mesh): 2.7 min on 16 vCPUs (Intel Xeon).", "Our DFT code, r²SCAN DFPT Γ-point phonons with their ground state (2 atoms, 6×6×6 k-mesh): 13 s on 4 vCPUs (AMD EPYC).", "pydefect, finite-size charge corrections, 19 runs: 2 s each on 4 vCPUs (AMD EPYC), summing to 38 s.", "Its runs, timed or not, include those on the perfect crystal, and any on an element, but not those behind its hull of competing phases."]}}